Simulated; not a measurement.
{"formula": "Tl3AsSe3", "space_group": "R3m", "property": "the elastic constants, and the bulk, shear and Young's moduli", "method": {"name": "small strains, starting from the crystal as relaxed in vdW-DF3-opt2", "program": "VASP 6.6.1", "run_in": "vdW-DF3-opt2", "as_run": ["VASP strained the relaxed crystal, in vdW-DF3-opt2."], "in_general": "The cell is strained slightly along each independent direction, its atoms are relaxed, and the elastic constants are read from the stresses, in the ground state's own method and magnetic order. The moduli are Hill's means for a dense polycrystal at 0 K. They say how a perfect crystal gives at first, and nothing of when it yields or breaks. Our DFT code, VASP or ABINIT gives the forces and stresses, and our own scripts fit the constants to them. Outside our DFT code they also relax the atoms, and they correct VASP's stress for its cutoff."}, "notes": ["VASP strained the relaxed crystal, in vdW-DF3-opt2."], "values": {"bulk_modulus_in_GPa": 23, "shear_modulus_in_GPa": 7, "Young's_modulus_in_GPa": 19}, "structure": {"cell": {"a": 9.922, "c": 7.119}, "sites": [["Tl", "9b", 0.1286, 0.8714, 0], ["As", "3a", 0, 0, 0.5949], ["Se", "9b", 0.1267, 0.8733, 0.4439]], "relaxed_in": "vdW-DF3-opt2", "starting_structure": "a calculated one from the Materials Project"}, "notes_on_the_results": {"notes": ["Elastic constants in GPa (atoms relaxed under strains of about 1%, x along a and y in the plane of a and b): C₁₁ = 31.8, C₁₂ = 17.2, C₁₃ = 19.9, C₃₃ = 32.9, C₄₄ = 7.8, C₁₄ = 0.8.", "A polycrystal, by Hill's mean: bulk modulus 23.3 GPa, shear modulus 7.2 GPa, Young's modulus 19.5 GPa, Poisson's ratio 0.36."]}, "run_times": {"this_calculation": ["The learned potential PET-OMat, finite-difference Hessian to precondition DFT's relaxation, 5 runs (7 atoms): 9 to 10 s each on 4 vCPUs (AMD EPYC), summing to 46 s.", "VASP, vdW-DF3-opt2 relaxation in a fixed cell for the elastic constants, 5 runs (7 atoms, 7×7×7 k-mesh): from 2.1 min (2 steps) to 13 min (5 steps) on 16 vCPUs (AMD EPYC), summing to 43 min.", "VASP, vdW-DF3-opt2 single point for the elastic constants (7 atoms, 7×7×7 k-mesh): 75 s on 16 vCPUs (AMD EPYC).", "Together these used 12 vCPU-hours."]}}